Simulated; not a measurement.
{"formula": "Nb6Ru5Pt", "space_group": "C2/m", "property": "plasma frequency and Fermi velocity", "method": {"name": "r²SCAN", "program": "The DFT code and BoltzTraP2 26.3.1", "known_error": "In our tests on 28 metals, its plasma frequencies missed the measured ones by 13% in the median and were mostly too high, most of all in the magnets Fe and FeSn, at 1.7 and 2.6 times the measured."}, "notes": ["BoltzTraP2 interpolated the bands from 13807 irreducible k-points. The sums over the Fermi surface are at 300 K, without spin–orbit coupling. The plasma frequency is Drude's, unscreened. All electrons are taken to have one mean free path λ, which isn't calculated. Correlations that make electrons heavier are left out."], "values": {"plasma_frequency_eV": 3.6, "rms_fermi_velocity_1e5_m_per_s": 3.31, "resistivity_times_mean_free_path_1e-16_ohm_m2": 14.5, "lowest_plasma_frequency_eV": 3.01, "highest_plasma_frequency_eV": 3.93, "resistivity_times_mean_free_path_along_best_axis_1e-16_ohm_m2": 13.0, "resistivity_times_mean_free_path_along_worst_axis_1e-16_ohm_m2": 19.0}, "structure": {"cell": {"a": 13.652, "b": 6.095, "c": 4.636, "beta": 98.96}, "sites": [["Nb", "4g", 0, 0.2461, 0], ["Nb", "8j", 0.1628, 0.2457, 0.7116], ["Ru", "2c", 0, 0, 0.5], ["Ru", "4i", 0.1771, 0, 0.2149], ["Ru", "4i", 0.3275, 0, 0.7835], ["Pt", "2d", 0, 0.5, 0.5]], "relaxed_in": "r²SCAN", "starting_structure": "a calculated one from the Alexandria database"}, "ground_state": {"method": "r²SCAN", "program": "dft", "energy_above_hull_meV_per_atom": 66, "magnetic_order": "none"}, "notes_on_the_results": {"notes": ["The plasma frequency is 3.93 eV along b, 3.80 at 14° from c and 3.01 at 14° from the normal to the bc plane, with a root mean square of 3.60. On their own k-mesh, these sums have 0.72 states per eV and atom at the Fermi level.", "The resistivity times λ is 13.0 × 10⁻¹⁶ Ω m² along b, 13.1 at 13° from c and 19.0 at 13° from the normal to the bc plane, with a harmonic mean of 14.5."]}, "run_times": {"this_property": ["r²SCAN single point with band energies, 32 runs (12 atoms, 243 k-points): from 11 s (bands at 121 k-points) to 77 s (bands at 749 k-points) on 16 vCPUs, summing to 19 min.", "BoltzTraP2, band interpolation and Boltzmann transport, 4 runs (12 atoms, 9 bands): from 3 s (121 irreducible k-points) to 21 s (2,248 irreducible k-points) on 4 vCPUs (Intel Xeon), summing to 33 s.", "BoltzTraP2, band interpolation and Boltzmann transport, 2 runs (12 atoms, 9 bands): 95 s (6,366 irreducible k-points) and 10 min (13,807 irreducible k-points) on 32 vCPUs (Intel Xeon).", "Together these used 11 vCPU-hours."]}}